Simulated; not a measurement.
{"material": "amorphous La₅₃Zr₄₀Te₇ oxide", "nominal_atomic_percent": {"La": 19.38, "O": 63.44, "Te": 2.56, "Zr": 14.63}, "how_its_cells_were_made": "The learned potential PET-MAD-S 1.6 cooled 6 melts of about 101 atoms (starting temperature 3700 to 4400 K) at 82 to 270 K/ps, with its pressure corrected to DFT's, to 45% of their starting temperature, and then to 300 K in a few ps. VASP, in r²SCAN+rVV10 without spin, then relaxed each glass's atoms and volume at 0 K. Springs kept the hot anions from pairing. So fast a quench leaves more disorder than a real glass has, and the composition may really crystallise or unmix.", "cell": "Number 5 of 6. One cell's values scatter about the glass's.", "atoms_in_the_cell": {"La": 18, "O": 61, "Te": 3, "Zr": 14}, "structure": {"method": "A learned potential's quench, last relaxed in r²SCAN+rVV10 by our DFT code.", "cubic_cell_side_angstrom": 11.427, "positions_angstrom": {"La": [[2.67, 3.78, 7.28], [11.13, 0.38, 8.76], [6.17, 9.35, 6.23], [3.15, 2.92, 3.14], [4.16, 8.05, 9.14], [8.97, 0.44, 5.69], [8.21, 5.9, 10.18], [10.54, 8.94, 3.86], [1.76, 6.31, 0.57], [3.45, 0.37, 8.47], [9.39, 11.21, 1.05], [10.26, 5.4, 1.91], [6.89, 10.67, 9.87], [1.27, 0.2, 1.25], [6.21, 11.4, 2.98], [0.01, 5.92, 8.36], [1.4, 9.01, 6.85], [5.24, 5.39, 1.07]], "O": [[11.08, 10.54, 2.51], [6.32, 6.99, 9.1], [7.57, 1.9, 4.18], [10.84, 1.95, 4.96], [2.1, 8.62, 4.45], [7.73, 4.73, 5.95], [3.3, 5.9, 2.87], [1.68, 4.53, 9.26], [0.5, 7.12, 2.64], [10.73, 1.71, 1.31], [9.87, 4.11, 9.3], [1.5, 1.55, 7.5], [7.26, 6.62, 0.77], [8.19, 10.05, 2.79], [2.6, 2.07, 1.12], [10.87, 9.26, 8.5], [6.58, 0.05, 5.57], [3.23, 4.55, 0.47], [3.51, 10.63, 1.98], [0.75, 4.65, 3.25], [8.97, 1.49, 10.6], [8.83, 3.93, 0.52], [11.15, 10.55, 10.95], [9.25, 6.85, 8.33], [7.02, 2.44, 7.16], [5.14, 10.1, 8.3], [5.41, 3.62, 4.55], [2.13, 8.96, 0.32], [1.45, 5.5, 5.77], [1.79, 7.63, 8.8], [8.1, 10.03, 8.03], [6.29, 1.49, 9.84], [3.69, 2.6, 9.51], [9.2, 7.59, 2.31], [6.38, 3.33, 1.88], [4.78, 9.78, 11.02], [4.74, 4.7, 7.76], [11.3, 10.9, 6.23], [11.27, 7.13, 10.74], [7.29, 4.54, 8.5], [2.77, 10.89, 6.08], [5.04, 9.65, 4.15], [1.86, 2.9, 5.14], [1.87, 0.53, 3.68], [0.72, 1.84, 10.36], [8.85, 9.51, 5.48], [7.52, 7.31, 6.22], [4.43, 2.06, 7.13], [4.46, 1.08, 4.11], [4.77, 7.44, 6.94], [7.05, 0.66, 0.94], [10.96, 7.83, 6.16], [9.39, 4.41, 3.88], [1.83, 10.31, 9.0], [10.4, 4.48, 6.59], [4.0, 7.13, 11.37], [6.13, 4.02, 10.69], [0.35, 4.34, 0.34], [7.19, 5.94, 3.66], [8.03, 9.18, 0.13], [9.59, 1.66, 7.57]], "Te": [[8.54, 6.14, 4.97], [7.54, 8.32, 1.75], [3.94, 8.94, 1.04]], "Zr": [[1.13, 0.95, 5.56], [1.85, 6.5, 4.01], [9.36, 8.58, 7.29], [5.72, 1.87, 5.64], [2.27, 3.2, 10.78], [5.71, 3.12, 8.75], [0.6, 8.92, 10.16], [6.19, 6.06, 7.37], [8.89, 3.53, 7.6], [10.47, 2.85, 11.14], [7.26, 2.47, 0.07], [11.4, 3.88, 4.92], [7.18, 3.75, 3.64], [3.21, 10.4, 4.14]]}}, "density": {"method": "The volume that VASP's r²SCAN+rVV10 gave after the learned potential's quench.", "known_error": "It was 4% from the measured density (root mean square) in 45 oxide glasses and dense films.", "g_per_cm3": 5.72}, "thermal_conductivity": {"method": "Calculated by the harmonic theory of Allen and Feldman, in r²SCAN+rVV10 without spin, by our plane-wave PAW DFT code. That relaxed the cell's atoms again at its volume, to 0.003 eV/Å, and found its force constants by perturbation theory, at 500 eV and Γ. They were interpolated to 4×4×4 wavevectors, with the long-ranged forces of the Born charges. A mode's diffusivity sums its couplings to the others by the heat flux, and we gave that sum's delta function a Gaussian's standard deviation of 0.98 meV, which is four spacings of the lower half of the modes. The modes have Bose–Einstein statistics, and the structure is frozen at every temperature. Anharmonicity, the long free paths of sound waves, any electrons' heat and a film's interfaces are left out.", "known_error": "It usually reads low, and it failed its check on films. For about 55 bulk oxide glasses at room temperature, it gave a median 0.8 of the measured value, and 0.65 to 1.1 for eight in ten. About a quarter of those were measured as diffusivities, which we multiplied by our own heat capacities. For 19 oxide and nitride films the median was 0.8 too, but that range was 0.5 to 1.6, and it predicted the changes between one laboratory's films no better than assuming none. In–Zn and In–Ga–Zn oxides read 0.45 to 0.75, and no oxide of Hf or Zr could be checked. Other temperatures are nearly unchecked, and the cold values can be much lower still, as Si₃N₄'s was at 100 K.", "at_300_k_w_per_m_k": 0.737, "along_x_y_and_z_at_300_k_w_per_m_k": [0.741, 0.762, 0.709], "by_temperature_w_per_m_k": {"100 K": 0.401, "150 K": 0.536, "200 K": 0.63, "250 K": 0.694, "300 K": 0.737, "400 K": 0.79, "500 K": 0.818, "600 K": 0.834}}, "dielectric_response": {"method": "Perturbation theory in r²SCAN+rVV10 by our DFT code, on a shifted 2×2×2 mesh, with the ions' part from the harmonic modes at Γ. One soft mode can dominate that part in a cell.", "known_error": "These weren't themselves checked against measurements. In 356 oxide cells both constants were a median 2% above those of a method in VASP, whose static constant erred by about 25% against measured oxides. That one was 1.6 to 1.8 times too high for five of nine films with much La or Zr, and only 0.4 to 0.6 of the four highest measured constants, those of Nb₂O₅, SrTa₂O₆, LaLuO₃ and a bismuth borate.", "electronic_dielectric_constant": 4.26, "static_dielectric_constant": 24.0, "mean_born_charges_e": {"La": 4.19, "O": -2.53, "Te": 3.83, "Zr": 4.81}}, "notes_on_the_results": {"remarks": ["1 of the 6 melts showed Bragg peaks at first, and ended amorphous only when cooled again, faster."]}, "run_times": ["r²SCAN+rVV10 relaxation, perturbation theory with a field and Allen–Feldman sums in our DFT code (96 atoms): 770 s on 16 vCPUs (AMD EPYC)."]}